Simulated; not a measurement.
{"formula": "CsRuH2Cl8", "space_group": "C2/m", "property": "Bader charges", "method": {"name": "r²SCAN+rVV10, with Bader's analysis of the density", "program": "our DFT code", "known_error": "In our tests on over 100 crystals, our DFT code's and VASP's mean charges of an element differed by 0.01 e in the median, and by about 0.3 e at most, in perchlorates, where our DFT code's match a calculation with all the electrons."}, "notes": ["A Bader charge is not an oxidation state: in a salt it's usually smaller, and in an alloy it also counts how the atoms share the space.", "Our own script averages the atoms' charges, and gives any maximum of the density on a bond between two like atoms of a non-metal or metalloid to those atoms.", "The remaining notes are on the crystal's structure and ground state.", "Without a U, the gap in r²SCAN+rVV10 of a compound with moments on an open d shell can be several times too narrow.", "r²SCAN+rVV10 can choose the wrong magnetic order, or give one to a crystal that really has none."], "caution": "The crystal's structure or ground state is in some doubt; see the notes after the results.", "structure": {"cell": {"a": 10.468, "b": 6.725, "c": 9.126, "beta": 105.61}, "sites": [["Cs", "2a", 0, 0, 0], ["Ru", "2c", 0, 0, 0.5], ["H", "4i", 0.2882, 0, 0.7662], ["Cl", "4i", 0.2252, 0, 0.5224], ["Cl", "4i", 0.3274, 0, 0.9159], ["Cl", "8j", 0.0307, 0.2448, 0.6827]], "relaxed_in": "r²SCAN+rVV10", "starting_structure": "a calculated one from the Alexandria database"}, "values": {"mean_charges_e": {"Cs": 0.89, "Ru": 1.58, "H": 0.38, "Cl": -0.4}, "mean_basin_volumes_Å3": {"Cs": 37.5, "Ru": 11.8, "H": 3.4, "Cl": 30.3}}, "ground_state": {"method": "r²SCAN+rVV10", "program": "our DFT code", "energy_above_hull_meV_per_atom": 17, "magnetic_order": "antiferromagnetic"}, "notes_on_the_results": {"notes": ["The basins leave out 4% of the cell, where the density is under 0.001 electrons per bohr³.", "The remaining notes are on the crystal's structure and ground state.", "A non-collinear magnetic order, of which none was calculated, is likely to be lower.", "The ground state leaves out spin–orbit coupling, which is strong on Ru, and can change or remove the moments, and with them the order and any gap."]}, "run_times": {"this_property": ["Our DFT code, r²SCAN+rVV10 single point with Bader charges (24 atoms, 72 k-points, spin-polarised): 61 s on 16 vCPUs (Intel Xeon)."]}}